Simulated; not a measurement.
{"formula": "Ca3Ge3Mo2O12", "space_group": "Ia-3d", "property": "effective masses", "method": {"name": "r²SCAN+U without spin–orbit coupling or phonons, as the bare bands' conductivity masses, averaged over each edge's carriers at 300 K", "program": "The DFT code and BoltzTraP2 26.3.1"}, "notes": ["The distance to the next band is the least at one k-point, among the states within 0.1 eV of the edge.", "The moments are held in their order, which a real crystal may have lost at 300 K. Another order, even of nearly the same energy, can halve or double a heavy mass.", "These masses can depend strongly on the U, and with the same U two codes differed by a quarter in one of our tests. Real carriers in such a crystal may hop as small polarons, which are left out.", "The remaining notes are on the crystal's structure and ground state.", "The gap in r²SCAN+U may be too narrow, but a U on Mo or W can also open a gap in a crystal that is really a metal.", "r²SCAN+U can choose the wrong magnetic order, or give one to a crystal that really has none."], "caution": "Some of these results are doubtful; see the notes after them.", "structure": {"cell": {"a": 12.547}, "sites": [["Ca", "24c", 0.125, 0, 0.25], ["Ge", "24d", 0.375, 0, 0.25], ["Mo", "16a", 0, 0, 0], ["O", "96h", 0.0351, 0.0546, 0.6567]], "relaxed_in": "r²SCAN+U (U = 2.7 eV on Mo)", "starting_structure": "a calculated one from the Alexandria database"}, "values": {"electron_mass_mₑ": 0.49, "electron_density_of_states_mass_mₑ": 0.48, "effective_density_of_conduction_states_at_300_K_per_cm3": 8.3e+18, "conduction_bottom_at": "Γ", "distance_to_the_next_conduction_band_of_its_spin_eV": 0.96, "hole_mass_mₑ": 5.3, "hole_density_of_states_mass_mₑ": 7.5, "effective_density_of_valence_states_at_300_K_per_cm3": 5.1e+20, "valence_top_at": "H", "distance_to_the_next_valence_band_of_its_spin_eV": 0.0}, "ground_state": {"method": "r²SCAN+U", "program": "dft", "energy_above_hull_meV_per_atom": 0, "magnetic_order": "antiferromagnetic"}, "notes_on_the_results": {"notes": ["Two bands of one spin meet at the valence top, to within 5 meV."], "on_the_method": {"known_error": "We have no test on magnets or on bands as narrow as its holes', whose masses depend strongly on the functional and the U, and whose real carriers often hop as small polarons."}}, "run_times": {"this_property": ["r²SCAN+U single point with band energies, 7 runs (80 atoms, 4×4×4 k-mesh, spin-polarised): from 44 s (bands at 8 k-points) to 6.8 min (bands at 160 k-points) on 16 vCPUs, summing to 33 min.", "BoltzTraP2, band interpolation and Boltzmann transport (80 atoms, 26 bands, 187 irreducible k-points): 5 s on 4 vCPUs (Intel Xeon).", "Together these used 8.8 vCPU-hours."]}}